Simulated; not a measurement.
{"formula": "AlF3", "space_group": "R-3c", "property": "point defect", "of": {"defect": "F vacancy"}, "method": {"name": "r²SCAN supercell at one k-point, searched from several starting structures in PBEsol, corrected for its size, and set against HSE06's band edges, with the energies of the states that are stable or nearly so from a larger supercell of 152 atoms", "program": "VASP 6.6.1, with our DFT code for the band edges and the permittivity, and pydefect 0.10.1 for the correction", "known_error": "Seven anion vacancies' levels were 0.6 eV from measured ones on average; formation energies were 0.5 eV off for Schottky and Frenkel pairs, nearly all in halides, and a like calculation of neutral oxygen vacancies was 0.8 eV off; those tests had no larger supercell."}, "notes": ["Charges from +1 to −1 were calculated, in a supercell of 64 atoms whose images lie 9.8 Å apart. There, at one mean-value k-point, away from Γ, VASP relaxed seven defect structures with PBEsol, and then, with r²SCAN, the best at each charge that the defect held. A relaxation stops, often at its first step in the second functional, once it is predicted to gain under 4 meV more in the first or 8 meV in the second, and that gain is counted. One that runs out of steps may have up to 50 meV left. The size correction (after Kumagai and Oba) uses a static permittivity of 4.7 to 4.9 by axis.", "The remaining notes are on the crystal's structure and ground state.", "The gap of a halide in r²SCAN is typically 25 to 35% too narrow, by our tests."], "caution": "Some of these results are doubtful; see the notes after them.", "values": {"host_band_gap_eV": 10.51, "stable_charges": [1, 0, -1], "transition_levels": [{"charges": "+1/0", "above_valence_band_eV": 7.34, "below_conduction_band_eV": 3.17}, {"charges": "0/-1", "above_valence_band_eV": 8.01, "below_conduction_band_eV": 2.5}], "formation_energy_with_fermi_level_at_valence_band_top_eV": {"+1": -5.23, "0": 2.11, "-1": 10.12}, "formation_energy_with_fermi_level_in_mid_gap_eV": 0.02, "growth_for_these_energies": {"favours_the_defect": "most", "chemical_potentials_from_elements_at_0_K_eV": {"F": -5.16}, "in_equilibrium_with": ["elemental Al"]}, "opposite_growth": {"chemical_potentials_from_elements_at_0_K_eV": {"F": -1.09}, "in_equilibrium_with": ["F₂ gas at 1000 K and 1 bar"], "adds_to_formation_energy_eV": 4.07}, "unpaired_electrons": {"+1": 0, "0": 1, "-1": 0}, "capture_of_a_carrier": {"charge_before": 0, "captures": "hole", "zero_phonon_line_eV": 7.35, "relaxation_energy_eV": 2.74, "mean_phonon_energy_meV": 60, "huang_rhys_factor": 45.4, "classical_barrier_to_nonradiative_capture_eV": 1.94, "emission_peak_if_radiative_eV": 4.61, "emission_width_at_300_K_eV": 1.06}}, "structure": {"cell": {"a": 4.884, "c": 12.482}, "sites": [["Al", "6b", 0, 0, 0], ["F", "18e", 0.4136, 0, 0.25]], "relaxed_in": "r²SCAN", "starting_structure": "a measured one from the Crystallography Open Database"}, "ground_state": {"method": "r²SCAN", "program": "our DFT code", "energy_above_hull_meV_per_atom": 0, "magnetic_order": "none"}, "notes_on_the_results": {"notes": ["Aligned by the mean electrostatic potential, HSE06's valence-band top lies 1.17 eV below r²SCAN's, and its conduction-band bottom 0.26 eV above r²SCAN's, whose gap is 9.08 eV with the supercell's settings. Unless it is said below, a deep level stays put while those edges move, so its depth changes by that edge's shift.", "With r²SCAN, VASP also relaxed the states that are stable or nearly so in a larger supercell, of 152 atoms whose images lie 12.5 Å apart, and corrected them likewise. That changed their energies by −0.10 eV at +1, −0.02 eV at 0 and 0.00 eV at −1. The results include those changes, while the structures, the relaxation that follows a capture and any other state's energy are the first cell's. Counting from the valence-band top, the first cell alone gave (+1/0) at 7.26 eV; (0/−1) at 8.00 eV.", "At a charge of +1, its 2 nearest Al (at first 1.80 Å away) move about 0.25 Å outwards. At a charge of 0, with one unpaired electron and 53% of the atoms' spin on two Al, its 2 nearest Al (at first 1.80 Å away) move about 0.05 Å inwards. At a charge of −1, its 2 nearest Al (at first 1.80 Å away) move about 0.4 Å inwards.", "At a charge of 0 the defect can capture a hole from the valence-band top, which frees 7.35 eV. The atoms then move, by 3.5 amu^½ Å in mass-weighted distance, and give 2.74 eV to phonons, so the emission peaks at 4.61 eV. Of that relaxation, 0.73 eV is the correction for the cell's size, mostly for the ions' polarisation beyond it. The motion and its forces are only those within the cell. By the forces that set off that motion, the phonons' mean energy is 60 meV, and so the Huang–Rhys factor is 45. That makes the band 0.96 eV wide at half its height in the cold, and 1.06 eV at 300 K. The two states' parabolas cross 1.9 eV up, which is the classical barrier to capture without light. Any error in HSE06's gap passes into these energies. Stiff modes rule the phonons' mean energy, so the Huang–Rhys factor is a lower bound. The hole is taken from its band's edge, though by this method it first traps itself in this crystal, by 1.62 eV, which would lower the zero-phonon line by as much. In our tests in GaN, this method's emission peaks were 0.15 to 0.9 eV too low.", "F₂ is taken as no richer than at 1000 K and 1 bar, and all else is at 0 K. With the Fermi level less than 5.23 eV above the valence-band top, or less than 0.39 eV below the conduction-band bottom, its energy is below zero, so it would form until it had pushed the Fermi level back.", "HSE06 often makes so wide a gap too narrow, by a few tenths of an eV or, in the widest, by over 2 eV, so levels may lie further from one edge or both than is given, and one just inside the true gap may be missed. The edges' error also passes into the formation energies of charged states, and of those with a shallow or localised carrier."]}, "run_times": {"this_property": ["Our DFT code, r²SCAN single point (8 atoms, 5×5×5 k-mesh): 4 s on 4 vCPUs (AMD EPYC).", "Our DFT code, HSE06 single point with band energies (8 atoms, 4×4×4 k-mesh, bands at 1 k-point): 8 s on 16 vCPUs (AMD EPYC).", "Our DFT code, r²SCAN single point with band energies (8 atoms, 6×6×6 k-mesh, bands at 4 k-points): 4 s on 4 vCPUs (AMD EPYC).", "Our DFT code, r²SCAN DFPT Γ-point phonons, permittivity and Born charges with their ground state (8 atoms, 5×5×5 k-mesh, 5×5×5 k-mesh for the density and further k-points of its own for the field's response): 8 s on 16 vCPUs (AMD EPYC).", "pydefect, finite-size charge corrections, 10 runs: 2 to 3 s each on 4 vCPUs, summing to 23 s.", "Its runs, timed or not, include those on the perfect crystal, and any on an element, but not those behind its hull of competing phases."]}}